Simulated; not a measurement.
{"formula": "Cu2ZnO4", "space_group": "I4_1/a", "property": "effective masses", "method": {"name": "r²SCAN without spin–orbit coupling or phonons, as the bare bands' conductivity masses, averaged over each edge's carriers at 300 K", "program": "The DFT code and BoltzTraP2 26.3.1", "known_error": "We have no test on the edges of a gap that may lie between d levels, whose masses depend strongly on the functional."}, "notes": ["A carrier's mass is the harmonic mean over directions.", "The distance to the next band is the least at one k-point, among the states within 0.1 eV of the edge.", "Coordinates of k are in the reciprocal axes of the conventional cell.", "The remaining notes are on the crystal's structure and ground state.", "The gap of an oxide of Zn, Cd, In or tetravalent Sn in r²SCAN is often half the real one."], "caution": "Some of these results are doubtful; see the notes after them.", "structure": {"origin_choice": 2, "cell": {"a": 5.924, "c": 8.123}, "sites": [["Cu", "8c", 0, 0, 0], ["Zn", "4b", 0, 0.25, 0.625], ["O", "16f", 0.0654, 0.0016, 0.2213]], "relaxed_in": "r²SCAN", "starting_structure": "a calculated one from the Materials Project"}, "values": {"electron_mass_mₑ": 2.5, "electron_masses_by_direction_mₑ": {"in the ab plane": 3.4, "along c": 1.7}, "electron_density_of_states_mass_mₑ": 6.3, "effective_density_of_conduction_states_at_300_K_per_cm3": 4e+20, "conduction_bottom_at": "near k = (0, 0, 0.68)", "distance_to_the_next_conduction_band_eV": 0.13, "hole_mass_mₑ": 2.8, "hole_masses_by_direction_mₑ": {"in the ab plane": 3.0, "along c": 2.6}, "hole_density_of_states_mass_mₑ": 3.8, "effective_density_of_valence_states_at_300_K_per_cm3": 1.8e+20, "valence_top_at": "Γ", "distance_to_the_next_valence_band_eV": 0.0}, "ground_state": {"method": "r²SCAN", "program": "dft", "energy_above_hull_meV_per_atom": 79, "magnetic_order": "none"}, "notes_on_the_results": {"notes": ["The gap of these bands, 0.32 eV, is well under HSE06's with spin–orbit coupling, 1.69, but HSE06 can overstate the gaps of such compounds, so either may be the nearer.", "The remaining notes are on the crystal's structure and ground state.", "The crystal lies 79 meV per atom above another structure of this formula, one from the Materials Project in space group Fd-3m."]}, "run_times": {"this_property": ["r²SCAN single point with band energies, 3 runs (14 atoms, 192 k-points): from 9 s (bands at 26 k-points) to 10 s (bands at 52 k-points) on 4 vCPUs (AMD EPYC), summing to 28 s.", "r²SCAN single point with band energies, 4 runs (14 atoms, 192 k-points): from 11 s (bands at 259 k-points) to 21 s (bands at 320 k-points) on 16 vCPUs (AMD EPYC), summing to 59 s.", "BoltzTraP2, band interpolation and Boltzmann transport (14 atoms, 6 bands, 590 irreducible k-points): 29 s on 4 vCPUs (AMD EPYC).", "Together these used 20 vCPU-minutes."]}}